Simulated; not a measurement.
{"formula": "SrPtTeO6", "space_group": "P312", "property": "piezoelectric response", "method": {"name": "r²SCAN, from the Berry phases and stresses of strained cells, the Born charges and the vibrations at Γ, at 0 K", "program": "dft", "known_error": "In our tests of r²SCAN on three crystals like wurtzite, d₃₃ was 2 to 20% from the measured one, and a soft crystal's coefficients, or those whose electrons' and atoms' parts largely cancel, can be much further off."}, "notes": ["The coefficients are the independent ones of one domain, in Voigt's notation, with x along a and y in the plane of a and b. e is for a held strain, and d for a free crystal. Both change sign in the inverted crystal.", "The values leave out spin–orbit coupling.", "The remaining notes are on the crystal's structure and ground state.", "In our tests on compounds of Rh, Ir, Pd, Pt or Au with oxygen or a halogen, the gap in r²SCAN was typically 30 to 50% narrower than HSE06's, which may itself be too wide."], "structure": {"cell": {"a": 5.232, "c": 5.404}, "sites": [["Sr", "1a", 0, 0, 0], ["Pt", "1d", "1/3", "2/3", 0.5], ["Te", "1f", "2/3", "1/3", 0.5], ["O", "6l", 0.3734, 0.01, 0.6998]], "relaxed_in": "r²SCAN", "starting_structure": "a calculated one, made by putting other elements into a structure from the Materials Project or the Crystallography Open Database and relaxing it with the learned potential PET-OMat"}, "values": {"largest_longitudinal_e_C_per_m2": 0.24, "largest_longitudinal_d_pC_per_N": 2.5, "largest_shear_d_pC_per_N": 5.4, "size_of_hydrostatic_d_pC_per_N": 0.0, "largest_longitudinal_g_mV_m_per_N": 29.0, "largest_thickness_coupling_k2_percent": 0.3, "largest_shear_thickness_coupling_k2_percent": 1.4, "largest_clamped_film_e31f_C_per_m2": 0.38, "largest_harvesting_figure_GPa": 1.7, "e_C_per_m2": {"e14": -0.06, "e22": -0.24}, "d_pC_per_N": {"d14": -2.8, "d22": -2.5}, "elastic_constants_GPa": {"C11": 228, "C12": 119, "C13": 63.4, "C33": 114, "C44": 44.4, "C15": -13.2}}, "ground_state": {"method": "r²SCAN", "program": "dft", "energy_above_hull_meV_per_atom": 0, "magnetic_order": "none"}, "notes_on_the_results": {"notes": ["The longitudinal e is largest in size along the lattice's [1 −1 0], at −0.24 C/m². Of that, +0.12 comes from the electrons with the atoms held, and −0.36 from the atoms' shifts, to which the vibration at 505 cm⁻¹ (89% O, by kinetic energy) gives −0.25.", "A plate's most nearly longitudinal thickness vibration has a coupling k² of up to 0.3%, with the plate's normal along the lattice's [1 −1 0]. Along it, the static permittivity with the cell held is 9.7, and the stiffness against stretching is 228 GPa. A shear thickness vibration's k² is up to 1.4%, with the normal along (x, y, z) = (−0.95, 0.00, 0.30). Its motion is along (x, y, z) = (0.00, 1.00, 0.00), with an e of 0.23 C/m² in size and a stiffness at zero field of 46.2 GPa. The static permittivity along that normal is 9.4.", "In a film that its substrate holds in the plane, the transverse coefficient e₃₁,f, which is the charge on its faces for a stretch in the plane, is up to 0.38 C/m² in size, with the film's normal along the lattice's [1 −1 0]. With that normal, e₃₁,f is +0.38 C/m² for a stretch along (x, y, z) = (0.49, 0.85, −0.22), against +0.05 for one across that. Of the +0.38, −0.28 comes from the electrons with the atoms held, and +0.66 from the atoms' shifts, to which the vibration at 505 cm⁻¹ (89% O, by kinetic energy) gives +0.47. The harvesting figure e₃₁,f²/ε is up to 1.7 GPa, with the normal along the lattice's [1 −1 0], where the film's relative permittivity is 9.7.", "In size, the largest longitudinal d is 2.5 pC/N, along the lattice's [1 −1 0]. The largest voltage coefficient g of a plate with electrodes on its faces, which is d over the free crystal's permittivity, both along its normal, is 29.0 mV m/N, along the lattice's [1 −1 0]. The largest shear coefficient of any cut is 5.4 pC/N in size, with the field along (x, y, z) = (−0.97, 0.00, 0.25), and the shear in a plane that contains the field. The crystal isn't polar, so an equal pressure on all sides gives no polarisation."]}, "run_times": {"this_property": ["r²SCAN DFPT Γ-point phonons, permittivity and Born charges with their ground state (9 atoms, 5×5×5 k-mesh, further k-points of its own for the field's response): 22 s on 16 vCPUs (AMD EPYC).", "r²SCAN single point with Berry-phase polarisation, 5 runs (9 atoms, 5×5×5 k-mesh): 9 to 12 s each on 4 vCPUs (AMD EPYC), summing to 54 s.", "Together these used 9.5 vCPU-minutes."]}}